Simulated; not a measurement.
{"formula": "KBePO4", "space_group": "Pna2_1", "property": "point defect", "of": {"defect": "K vacancy"}, "method": {"name": "HSE06 supercell at one k-point, with the atoms held where r²SCAN left them after a search in PBEsol, and corrected for its size", "program": "VASP 6.6.1, with our DFT code for the band gap and the permittivities, and pydefect 0.10.1 for the correction", "known_error": "This sort of defect wasn't checked systematically, but donors' levels deeper than 0.1 eV were 0.3 eV from measured ones on average, and anion vacancies' 0.5 eV; it binds localised holes less deeply than our study in r²SCAN, by up to 2 eV in the widest gaps."}, "notes": ["Charges from +1 to −1 were calculated, in a supercell of 56 atoms whose images lie 9.7 Å apart. There, at one mean-value k-point, away from Γ, VASP relaxed five defect structures with PBEsol, and then, with r²SCAN, the best at each charge that the defect held. A relaxation stops, often at its first step in the second functional, once it is predicted to gain under 4 meV more in the first or 8 meV in the second, and that gain is counted. One that runs out of steps may have up to 50 meV left. The size correction (after Kumagai and Oba) uses a static permittivity of 6.0 to 7.0 by axis.", "The remaining notes are on the crystal's structure and ground state.", "The gap in r²SCAN is typically 20 to 30% too narrow, by our tests."], "caution": "Some of these results are doubtful; see the notes after them.", "values": {"host_band_gap_eV": 7.21, "stable_charges": [0, -1], "further_charges_may_be_stable": true, "transition_levels": [{"charges": "0/-1", "above_valence_band_eV": null, "below_conduction_band_eV": null}]}, "structure": {"cell": {"a": 8.342, "b": 8.503, "c": 4.93}, "sites": [["K", "4a", 0.0019, 0.2133, 0], ["Be", "4a", 0.1836, 0.4113, 0.5112], ["P", "4a", 0.191, 0.5813, 0.0126], ["O", "4a", 0.009, 0.5914, 0.0126], ["O", "4a", 0.241, 0.2388, 0.6096], ["O", "4a", 0.2474, 0.043, 0.2255], ["O", "4a", 0.2486, 0.4513, 0.2085]], "relaxed_in": "r²SCAN", "starting_structure": "a measured one from the Crystallography Open Database"}, "ground_state": {"method": "r²SCAN", "program": "our DFT code", "energy_above_hull_meV_per_atom": 0, "magnetic_order": "none"}, "notes_on_the_results": {"notes": ["VASP then ran HSE06 on two of the defect's structures and on the perfect cell, with the atoms held. Those are the states that were stable in r²SCAN or might become so, and the hybrid hasn't tested any other charge. The valence-band top is the perfect cell's highest level, moved by r²SCAN's step from its k-point to the true top, and the gap of 7.2 eV is HSE06's by our DFT code.", "As the Fermi level rises through the gap, the defect's charge goes from 0 to −1. (0/−1) isn't settled: at a charge of 0, the study in r²SCAN, with self-interaction taken out, traps its hole, and the hybrid binds it less than that study does, and by under 0.6 eV if at all, on a structure from that study. It isn't known whether the defect can turn positive.", "Counting from the valence-band top, the study from r²SCAN's energies, in the same gap, has (0/−1) at 1.71 eV. That study's energy at a charge of 0 isn't plain r²SCAN's, whose self-interaction tends to spread a carrier. The trapped hole's energy is taken from its orbital, as calculated in the same structure without that carrier.", "At a charge of −1, its 10 nearest O (at first 2.73 to 3.30 Å away) move about 0.05 Å outwards, and its nearest Be (at first 3.31 Å away) moves about 0.05 Å inwards.", "With self-interaction taken out, the study in r²SCAN traps a hole 1.71 eV from the valence-band top, at a charge of 0. Methods can differ by half an eV or more on such a carrier, even on one structure.", "These further numbers aren't settled. A state at a charge of 0 isn't counted, since a carrier is bound less than in r²SCAN with its self-interaction taken out. If it is counted, then by HSE06's own states, at 0 and −1, (0/−1) lies 0.59 eV above the valence-band top.", "No starting structure put a second hole into the first one's distortion, so a state with two may lie lower than any here, which would deepen its level or add one.", "HSE06 often makes so wide a gap too narrow, by a few tenths of an eV or, in the widest, by over 2 eV, so levels may lie further from one edge or both than is given, and one just inside the true gap may be missed."]}, "run_times": {"this_property": ["Our DFT code, r²SCAN single point (28 atoms, 24 k-points): 12 s on 4 vCPUs (AMD EPYC).", "Our DFT code, HSE06 single point (28 atoms, 16 k-points): 62 s on 16 vCPUs (AMD EPYC).", "Our DFT code, r²SCAN single point with band energies (28 atoms, 54 k-points, bands at 4 k-points): 21 s on 4 vCPUs (AMD EPYC).", "Our DFT code, r²SCAN DFPT Γ-point phonons, permittivity and Born charges with their ground state (28 atoms, 24 k-points, further k-points of its own for the field's response): 67 s on 16 vCPUs (AMD EPYC).", "pydefect, finite-size charge corrections, 15 runs: 1 to 3 s each on 4 vCPUs, summing to 33 s.", "Its runs, timed or not, include those on the perfect crystal, and the semilocal search for the defect's structures."]}}